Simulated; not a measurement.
{"series": "A molecule breaks one of a surface atom's bonds (the etchant: H₂O; the proton's relay: none; the surface: β-Si₃N₄(0001) with 6.0 NH₂ and 6.0 NH per nm²; the site: 1; the atom's bonds to the solid: 3; the kind of bond: an end group's)", "what_changes": "the atom's end groups", "about": "These values are gathered from the members' own records, and the series may have further members that aren't given here. A pair of members is compared in the methods that have both. The methods disagree on it if two put it in opposite orders, each by more than any stated margin, and it's otherwise too close to tell if one is within that margin. Signs are counted likewise. A percentage is null where the mean size is within the margin. Agreement between methods doesn't show that they're right.", "quantities": [{"quantity": "the barrier from the lowest earlier minimum on the surface to the saddle, in eV", "methods_and_checks": [{"for": ["(CF₃), bond to CF₃"], "about": "Plane-wave PAW DFT on slabs in VASP 6.6.1, with no zero-point terms. A learned potential proposed the structures, r²SCAN+rVV10 converged them, and any other method is a single point on those. Where 17 saddles from the same search were set against experiments, mostly for small molecules on silicon and metals, r²SCAN+rVV10's energy from the gas was off by 0.38 eV on average (70% of their mean size), and too low in 16. Against seven measured activation energies of eliminations from silanes, halodisilanes and germanes in the gas, r²SCAN+rVV10 with zero-point terms was off by 0.18 eV on average (8%), and missed our mark on the changes between like reactions (0.28 eV off, or about 100% of their mean size). On those molecules ωB97M-V (7%) and CCSD(T) (5%) met our marks. The highest step of one atom's removal didn't predict the measured activation energies of eight whole etches of Si and SiO₂, and missed our mark. Three of those, all by halogens or their atoms, had a stage for which no path to a stable product was found, and the other five were off by 0.8 eV on average (about 80%). These checks, and any counts of repeated searches, are from calculations in our DFT code, another code. The quickest 26 of 28 steps that were searched afresh in both codes had the same sort of outcome, though in one a search found only a part of the path. Their r²SCAN+rVV10 barriers and other energies differed by a mean 0.018 eV (under 2%), and by at most 0.05 eV but for two reaction energies (0.13 and 0.28 eV), whose searches probably found different products. The other 2 weren't compared. RPBE has no dispersion term, so can put a state that dispersion binds, as it does a large adsorbed molecule, far too high. The methods' agreement is therefore also counted without it."}, {"for": ["(CH₃), bond to CH₃", "(OCH₃), bond to OCH₃", "(SH), bond to SH", "Br, bond to Br", "Cl, bond to Cl", "H, bond to H"], "about": "Plane-wave PAW DFT on slabs in VASP 6.6.1, with no zero-point terms. A learned potential proposed the structures, r²SCAN+rVV10 converged them, and any other method is a single point on those. Where 17 saddles from the same search were set against experiments, mostly for small molecules on silicon and metals, r²SCAN+rVV10's energy from the gas was off by 0.38 eV on average (70% of their mean size), and too low in 16. Against seven measured activation energies of eliminations from silanes, halodisilanes and germanes in the gas, r²SCAN+rVV10 with zero-point terms was off by 0.18 eV on average (8%), and missed our mark on the changes between like reactions (0.28 eV off, or about 100% of their mean size). On those molecules ωB97M-V (7%) and CCSD(T) (5%) met our marks. The highest step of one atom's removal didn't predict the measured activation energies of eight whole etches of Si and SiO₂, and missed our mark. Three of those, all by halogens or their atoms, had a stage for which no path to a stable product was found, and the other five were off by 0.8 eV on average (about 80%). These checks, and any counts of repeated searches, are from calculations in our DFT code, another code. The quickest 26 of 28 steps that were searched afresh in both codes had the same sort of outcome, though in one a search found only a part of the path. Their r²SCAN+rVV10 barriers and other energies differed by a mean 0.018 eV (under 2%), and by at most 0.05 eV but for two reaction energies (0.13 and 0.28 eV), whose searches probably found different products. The other 2 weren't compared. RPBE has no dispersion term, so can put a state that dispersion binds, as it does a large adsorbed molecule, far too high. The methods' agreement is therefore also counted without it. A value “on a cluster” is a hybrid's on the slab, corrected to the named method on a cluster that is cut from it, and so isn't independent of that hybrid's."}]}, {"quantity": "the largest rise on the whole way from the reactants to the products, any desorption included, in eV", "methods_and_checks": [{"for": ["(CF₃), bond to CF₃"], "about": "Plane-wave PAW DFT on slabs in VASP 6.6.1, with no zero-point terms. A learned potential proposed the structures, r²SCAN+rVV10 converged them, and any other method is a single point on those. Where 17 saddles from the same search were set against experiments, mostly for small molecules on silicon and metals, r²SCAN+rVV10's energy from the gas was off by 0.38 eV on average (70% of their mean size), and too low in 16. Against seven measured activation energies of eliminations from silanes, halodisilanes and germanes in the gas, r²SCAN+rVV10 with zero-point terms was off by 0.18 eV on average (8%), and missed our mark on the changes between like reactions (0.28 eV off, or about 100% of their mean size). On those molecules ωB97M-V (7%) and CCSD(T) (5%) met our marks. The highest step of one atom's removal didn't predict the measured activation energies of eight whole etches of Si and SiO₂, and missed our mark. Three of those, all by halogens or their atoms, had a stage for which no path to a stable product was found, and the other five were off by 0.8 eV on average (about 80%). These checks, and any counts of repeated searches, are from calculations in our DFT code, another code. The quickest 26 of 28 steps that were searched afresh in both codes had the same sort of outcome, though in one a search found only a part of the path. Their r²SCAN+rVV10 barriers and other energies differed by a mean 0.018 eV (under 2%), and by at most 0.05 eV but for two reaction energies (0.13 and 0.28 eV), whose searches probably found different products. The other 2 weren't compared. RPBE has no dispersion term, so can put a state that dispersion binds, as it does a large adsorbed molecule, far too high. The methods' agreement is therefore also counted without it."}, {"for": ["(CH₃), bond to CH₃", "(OCH₃), bond to OCH₃", "(SH), bond to SH", "Br, bond to Br", "Cl, bond to Cl", "H, bond to H"], "about": "Plane-wave PAW DFT on slabs in VASP 6.6.1, with no zero-point terms. A learned potential proposed the structures, r²SCAN+rVV10 converged them, and any other method is a single point on those. Where 17 saddles from the same search were set against experiments, mostly for small molecules on silicon and metals, r²SCAN+rVV10's energy from the gas was off by 0.38 eV on average (70% of their mean size), and too low in 16. Against seven measured activation energies of eliminations from silanes, halodisilanes and germanes in the gas, r²SCAN+rVV10 with zero-point terms was off by 0.18 eV on average (8%), and missed our mark on the changes between like reactions (0.28 eV off, or about 100% of their mean size). On those molecules ωB97M-V (7%) and CCSD(T) (5%) met our marks. The highest step of one atom's removal didn't predict the measured activation energies of eight whole etches of Si and SiO₂, and missed our mark. Three of those, all by halogens or their atoms, had a stage for which no path to a stable product was found, and the other five were off by 0.8 eV on average (about 80%). These checks, and any counts of repeated searches, are from calculations in our DFT code, another code. The quickest 26 of 28 steps that were searched afresh in both codes had the same sort of outcome, though in one a search found only a part of the path. Their r²SCAN+rVV10 barriers and other energies differed by a mean 0.018 eV (under 2%), and by at most 0.05 eV but for two reaction energies (0.13 and 0.28 eV), whose searches probably found different products. The other 2 weren't compared. RPBE has no dispersion term, so can put a state that dispersion binds, as it does a large adsorbed molecule, far too high. The methods' agreement is therefore also counted without it. A value “on a cluster” is a hybrid's on the slab, corrected to the named method on a cluster that is cut from it, and so isn't independent of that hybrid's."}]}, {"quantity": "the saddle's energy from the gas, in eV", "methods_and_checks": [{"for": ["(CF₃), bond to CF₃"], "about": "Plane-wave PAW DFT on slabs in VASP 6.6.1, with no zero-point terms. A learned potential proposed the structures, r²SCAN+rVV10 converged them, and any other method is a single point on those. Where 17 saddles from the same search were set against experiments, mostly for small molecules on silicon and metals, r²SCAN+rVV10's energy from the gas was off by 0.38 eV on average (70% of their mean size), and too low in 16. Against seven measured activation energies of eliminations from silanes, halodisilanes and germanes in the gas, r²SCAN+rVV10 with zero-point terms was off by 0.18 eV on average (8%), and missed our mark on the changes between like reactions (0.28 eV off, or about 100% of their mean size). On those molecules ωB97M-V (7%) and CCSD(T) (5%) met our marks. The highest step of one atom's removal didn't predict the measured activation energies of eight whole etches of Si and SiO₂, and missed our mark. Three of those, all by halogens or their atoms, had a stage for which no path to a stable product was found, and the other five were off by 0.8 eV on average (about 80%). These checks, and any counts of repeated searches, are from calculations in our DFT code, another code. The quickest 26 of 28 steps that were searched afresh in both codes had the same sort of outcome, though in one a search found only a part of the path. Their r²SCAN+rVV10 barriers and other energies differed by a mean 0.018 eV (under 2%), and by at most 0.05 eV but for two reaction energies (0.13 and 0.28 eV), whose searches probably found different products. The other 2 weren't compared. RPBE has no dispersion term, so can put a state that dispersion binds, as it does a large adsorbed molecule, far too high. The methods' agreement is therefore also counted without it."}, {"for": ["(CH₃), bond to CH₃", "(OCH₃), bond to OCH₃", "(SH), bond to SH", "Br, bond to Br", "Cl, bond to Cl", "H, bond to H"], "about": "Plane-wave PAW DFT on slabs in VASP 6.6.1, with no zero-point terms. A learned potential proposed the structures, r²SCAN+rVV10 converged them, and any other method is a single point on those. Where 17 saddles from the same search were set against experiments, mostly for small molecules on silicon and metals, r²SCAN+rVV10's energy from the gas was off by 0.38 eV on average (70% of their mean size), and too low in 16. Against seven measured activation energies of eliminations from silanes, halodisilanes and germanes in the gas, r²SCAN+rVV10 with zero-point terms was off by 0.18 eV on average (8%), and missed our mark on the changes between like reactions (0.28 eV off, or about 100% of their mean size). On those molecules ωB97M-V (7%) and CCSD(T) (5%) met our marks. The highest step of one atom's removal didn't predict the measured activation energies of eight whole etches of Si and SiO₂, and missed our mark. Three of those, all by halogens or their atoms, had a stage for which no path to a stable product was found, and the other five were off by 0.8 eV on average (about 80%). These checks, and any counts of repeated searches, are from calculations in our DFT code, another code. The quickest 26 of 28 steps that were searched afresh in both codes had the same sort of outcome, though in one a search found only a part of the path. Their r²SCAN+rVV10 barriers and other energies differed by a mean 0.018 eV (under 2%), and by at most 0.05 eV but for two reaction energies (0.13 and 0.28 eV), whose searches probably found different products. The other 2 weren't compared. RPBE has no dispersion term, so can put a state that dispersion binds, as it does a large adsorbed molecule, far too high. The methods' agreement is therefore also counted without it. A value “on a cluster” is a hybrid's on the slab, corrected to the named method on a cluster that is cut from it, and so isn't independent of that hybrid's."}]}, {"quantity": "the adsorption energy, in eV", "methods_and_checks": [{"for": ["(CF₃), bond to CF₃"], "about": "Plane-wave PAW DFT on slabs in VASP 6.6.1, with no zero-point terms. A learned potential proposed the structures, r²SCAN+rVV10 converged them, and any other method is a single point on those. Where 17 saddles from the same search were set against experiments, mostly for small molecules on silicon and metals, r²SCAN+rVV10's energy from the gas was off by 0.38 eV on average (70% of their mean size), and too low in 16. Against seven measured activation energies of eliminations from silanes, halodisilanes and germanes in the gas, r²SCAN+rVV10 with zero-point terms was off by 0.18 eV on average (8%), and missed our mark on the changes between like reactions (0.28 eV off, or about 100% of their mean size). On those molecules ωB97M-V (7%) and CCSD(T) (5%) met our marks. The highest step of one atom's removal didn't predict the measured activation energies of eight whole etches of Si and SiO₂, and missed our mark. Three of those, all by halogens or their atoms, had a stage for which no path to a stable product was found, and the other five were off by 0.8 eV on average (about 80%). These checks, and any counts of repeated searches, are from calculations in our DFT code, another code. The quickest 26 of 28 steps that were searched afresh in both codes had the same sort of outcome, though in one a search found only a part of the path. Their r²SCAN+rVV10 barriers and other energies differed by a mean 0.018 eV (under 2%), and by at most 0.05 eV but for two reaction energies (0.13 and 0.28 eV), whose searches probably found different products. The other 2 weren't compared. RPBE has no dispersion term, so can put a state that dispersion binds, as it does a large adsorbed molecule, far too high. The methods' agreement is therefore also counted without it."}, {"for": ["(CH₃), bond to CH₃", "(OCH₃), bond to OCH₃", "(SH), bond to SH", "Br, bond to Br", "Cl, bond to Cl", "H, bond to H"], "about": "Plane-wave PAW DFT on slabs in VASP 6.6.1, with no zero-point terms. A learned potential proposed the structures, r²SCAN+rVV10 converged them, and any other method is a single point on those. Where 17 saddles from the same search were set against experiments, mostly for small molecules on silicon and metals, r²SCAN+rVV10's energy from the gas was off by 0.38 eV on average (70% of their mean size), and too low in 16. Against seven measured activation energies of eliminations from silanes, halodisilanes and germanes in the gas, r²SCAN+rVV10 with zero-point terms was off by 0.18 eV on average (8%), and missed our mark on the changes between like reactions (0.28 eV off, or about 100% of their mean size). On those molecules ωB97M-V (7%) and CCSD(T) (5%) met our marks. The highest step of one atom's removal didn't predict the measured activation energies of eight whole etches of Si and SiO₂, and missed our mark. Three of those, all by halogens or their atoms, had a stage for which no path to a stable product was found, and the other five were off by 0.8 eV on average (about 80%). These checks, and any counts of repeated searches, are from calculations in our DFT code, another code. The quickest 26 of 28 steps that were searched afresh in both codes had the same sort of outcome, though in one a search found only a part of the path. Their r²SCAN+rVV10 barriers and other energies differed by a mean 0.018 eV (under 2%), and by at most 0.05 eV but for two reaction energies (0.13 and 0.28 eV), whose searches probably found different products. The other 2 weren't compared. RPBE has no dispersion term, so can put a state that dispersion binds, as it does a large adsorbed molecule, far too high. The methods' agreement is therefore also counted without it. A value “on a cluster” is a hybrid's on the slab, corrected to the named method on a cluster that is cut from it, and so isn't independent of that hybrid's."}], "members": [{"note": "Its own record lists a doubt.", "r²SCAN+rVV10": -0.54, "HSE06-D3(BJ)": -0.47, "rev-vdW-DF2": -0.45, "RPBE": -0.04}, {"note": "Its own record lists a doubt.", "r²SCAN+rVV10": -0.56, "CCSD(T) on a cluster": -0.48, "HSE06-D3(BJ)": -0.49, "rev-vdW-DF2": -0.47, "RPBE": -0.07, "ωB97M-V on a cluster": -0.49}, {"note": "Its own record lists a doubt.", "r²SCAN+rVV10": -0.53, "CCSD(T) on a cluster": -0.47, "HSE06-D3(BJ)": -0.48, "rev-vdW-DF2": -0.48, "RPBE": -0.13, "ωB97M-V on a cluster": -0.48}, {"note": "Its own record lists a doubt.", "CCSD(T) on a cluster": -0.37, "HSE06-D3(BJ)": -0.4, "rev-vdW-DF2": -0.39, "RPBE": -0.13, "ωB97M-V on a cluster": -0.38}, {"note": "Its own record lists a doubt.", "r²SCAN+rVV10": -0.55, "CCSD(T) on a cluster": -0.47, "HSE06-D3(BJ)": -0.48, "rev-vdW-DF2": -0.46, "RPBE": -0.05, "ωB97M-V on a cluster": -0.47}, {"note": "Its own record lists a doubt.", "r²SCAN+rVV10": -0.55, "HSE06-D3(BJ)": -0.48, "rev-vdW-DF2": -0.46, "RPBE": -0.05}, {"note": "Its own record lists a doubt.", "r²SCAN+rVV10": -0.62, "CCSD(T) on a cluster": -0.56, "HSE06-D3(BJ)": -0.57, "rev-vdW-DF2": -0.55, "RPBE": -0.14, "ωB97M-V on a cluster": -0.56}]}, {"quantity": "the reaction energy, in eV", "methods_and_checks": [{"for": ["(CF₃), bond to CF₃"], "about": "Plane-wave PAW DFT on slabs in VASP 6.6.1, with no zero-point terms. A learned potential proposed the structures, r²SCAN+rVV10 converged them, and any other method is a single point on those. Where 17 saddles from the same search were set against experiments, mostly for small molecules on silicon and metals, r²SCAN+rVV10's energy from the gas was off by 0.38 eV on average (70% of their mean size), and too low in 16. Against seven measured activation energies of eliminations from silanes, halodisilanes and germanes in the gas, r²SCAN+rVV10 with zero-point terms was off by 0.18 eV on average (8%), and missed our mark on the changes between like reactions (0.28 eV off, or about 100% of their mean size). On those molecules ωB97M-V (7%) and CCSD(T) (5%) met our marks. The highest step of one atom's removal didn't predict the measured activation energies of eight whole etches of Si and SiO₂, and missed our mark. Three of those, all by halogens or their atoms, had a stage for which no path to a stable product was found, and the other five were off by 0.8 eV on average (about 80%). These checks, and any counts of repeated searches, are from calculations in our DFT code, another code. The quickest 26 of 28 steps that were searched afresh in both codes had the same sort of outcome, though in one a search found only a part of the path. Their r²SCAN+rVV10 barriers and other energies differed by a mean 0.018 eV (under 2%), and by at most 0.05 eV but for two reaction energies (0.13 and 0.28 eV), whose searches probably found different products. The other 2 weren't compared. RPBE has no dispersion term, so can put a state that dispersion binds, as it does a large adsorbed molecule, far too high. The methods' agreement is therefore also counted without it."}, {"for": ["(CH₃), bond to CH₃", "(OCH₃), bond to OCH₃", "(SH), bond to SH", "Br, bond to Br", "Cl, bond to Cl", "H, bond to H"], "about": "Plane-wave PAW DFT on slabs in VASP 6.6.1, with no zero-point terms. A learned potential proposed the structures, r²SCAN+rVV10 converged them, and any other method is a single point on those. Where 17 saddles from the same search were set against experiments, mostly for small molecules on silicon and metals, r²SCAN+rVV10's energy from the gas was off by 0.38 eV on average (70% of their mean size), and too low in 16. Against seven measured activation energies of eliminations from silanes, halodisilanes and germanes in the gas, r²SCAN+rVV10 with zero-point terms was off by 0.18 eV on average (8%), and missed our mark on the changes between like reactions (0.28 eV off, or about 100% of their mean size). On those molecules ωB97M-V (7%) and CCSD(T) (5%) met our marks. The highest step of one atom's removal didn't predict the measured activation energies of eight whole etches of Si and SiO₂, and missed our mark. Three of those, all by halogens or their atoms, had a stage for which no path to a stable product was found, and the other five were off by 0.8 eV on average (about 80%). These checks, and any counts of repeated searches, are from calculations in our DFT code, another code. The quickest 26 of 28 steps that were searched afresh in both codes had the same sort of outcome, though in one a search found only a part of the path. Their r²SCAN+rVV10 barriers and other energies differed by a mean 0.018 eV (under 2%), and by at most 0.05 eV but for two reaction energies (0.13 and 0.28 eV), whose searches probably found different products. The other 2 weren't compared. RPBE has no dispersion term, so can put a state that dispersion binds, as it does a large adsorbed molecule, far too high. The methods' agreement is therefore also counted without it. A value “on a cluster” is a hybrid's on the slab, corrected to the named method on a cluster that is cut from it, and so isn't independent of that hybrid's."}], "members": [{"note": "Its own record lists a doubt.", "r²SCAN+rVV10": -1.47, "HSE06-D3(BJ)": -1.56, "rev-vdW-DF2": -1.42, "RPBE": -1.67}, {"note": "Its own record lists a doubt.", "r²SCAN+rVV10": -1.6, "CCSD(T) on a cluster": -1.55, "HSE06-D3(BJ)": -1.48, "rev-vdW-DF2": -1.5, "RPBE": -1.55, "ωB97M-V on a cluster": -1.51}, {"note": "Its own record lists a doubt.", "r²SCAN+rVV10": -0.21, "CCSD(T) on a cluster": -0.18, "HSE06-D3(BJ)": -0.21, "rev-vdW-DF2": -0.22, "RPBE": -0.49, "ωB97M-V on a cluster": -0.17}, {"note": "Its own record lists a doubt.", "r²SCAN+rVV10": -0.67, "CCSD(T) on a cluster": -0.63, "HSE06-D3(BJ)": -0.5, "rev-vdW-DF2": -0.6, "RPBE": -0.71, "ωB97M-V on a cluster": -0.61}, {"note": "Its own record lists a doubt. It's to the lowest product found. The path's own is +0.01 eV in r²SCAN+rVV10.", "r²SCAN+rVV10": -0.34, "HSE06-D3(BJ)": -0.18, "rev-vdW-DF2": -0.29, "RPBE": -0.36}, {"note": "Its own record lists a doubt.", "r²SCAN+rVV10": -0.31, "CCSD(T) on a cluster": -0.29, "HSE06-D3(BJ)": -0.21, "rev-vdW-DF2": -0.27, "RPBE": -0.29, "ωB97M-V on a cluster": -0.24}, {"note": "Its own record lists a doubt.", "r²SCAN+rVV10": -1.36, "CCSD(T) on a cluster": -1.3, "HSE06-D3(BJ)": -1.21, "rev-vdW-DF2": -1.27, "RPBE": -0.94, "ωB97M-V on a cluster": -1.29}]}]}